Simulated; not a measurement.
{"formula": "LaInO3", "space_group": "Pnma", "property": "point defect", "of": {"defect": "Sn on In's site"}, "method": {"name": "DD-RSH-CAM supercell at one k-point, with the atoms held where r²SCAN left them after a search in PBEsol, and corrected for its size", "program": "VASP 6.6.1, with our DFT code for the band gap and the permittivities, and pydefect 0.10.1 for the correction", "known_error": "Seventeen donors' levels were 0.19 eV from measured ones on average, but the six deeper than 0.1 eV were 0.4 off and the worst 1.7."}, "notes": ["Charges from +1 to −1 were calculated, in a supercell of 80 atoms whose images lie 11.5 Å apart. There, at one mean-value k-point, away from Γ, VASP relaxed nine defect structures with PBEsol, and then, with r²SCAN, the best at each charge that the defect held. A relaxation stops, often at its first step in the second functional, once it is predicted to gain under 4 meV more in the first or 8 meV in the second, and that gain is counted. One that runs out of steps may have up to 50 meV left. The size correction (after Kumagai and Oba) uses a static permittivity of 22 to 28 by axis.", "Only the nearest neighbours are listed, so longer bonds may be left out.", "In our tests on nine oxides of Zn, Cd or main-group metals, DD-RSH-CAM's gap was always wider than the measured one, by 0.7 eV on average. So this gap may be too wide, and levels may lie nearer one edge or both than is given.", "The remaining notes are on the crystal's structure and ground state.", "The gap in r²SCAN is typically 20 to 30% too narrow, by our tests."], "caution": "Some of these results are doubtful; see the notes after them.", "structure": {"cell": {"a": 5.95, "b": 8.251, "c": 5.735}, "sites": [["La", "4c", 0.0533, 0.25, 0.4845], ["In", "4a", 0, 0, 0], ["O", "4c", 0.4552, 0.25, 0.6129], ["O", "8d", 0.1983, 0.5597, 0.696]], "relaxed_in": "r²SCAN", "starting_structure": "a measured one from the Crystallography Open Database"}, "values": {"host_band_gap_eV": 5.28, "stable_charges": [1, -1], "further_charges_may_be_stable": true, "transition_levels": [{"charges": "+1/-1", "above_valence_band_eV": 5.11, "below_conduction_band_eV": 0.17}]}, "ground_state": {"method": "r²SCAN", "program": "our DFT code", "energy_above_hull_meV_per_atom": 0, "magnetic_order": "none"}, "notes_on_the_results": {"notes": ["VASP then ran DD-RSH-CAM on three of the defect's structures and on the perfect cell, with the atoms held. Those are the states that were stable in r²SCAN or might become so, and the hybrid hasn't tested any other charge. The valence-band top is the perfect cell's highest level, moved by r²SCAN's step from its k-point to the true top, and the gap of 5.3 eV is DD-RSH-CAM's by our DFT code. DD-RSH-CAM's share of exact exchange falls from 100% at short range to 22% at long range, which is the inverse of the crystal's electronic permittivity, and is half way between at 0.3 Å.", "As the Fermi level rises through the gap, the defect's charge goes from +1 to −1. (+1/−1) lies 5.11 eV above the valence-band top and 0.17 eV below the conduction-band bottom. It takes more than one electron at once (negative U), and there the charge 0 lies 0.16 eV higher by a hydrogen-like estimate.", "Counting from the valence-band top, the study from r²SCAN's energies, in HSE06's gap of 4.3 eV, has (+1/0) at 4.20 eV. That puts (+1/0) 0.10 eV below HSE06's conduction-band bottom. That study's energy at a charge of 0 isn't plain r²SCAN's, whose self-interaction tends to spread a carrier. The trapped electron's energy is taken from its orbital, as calculated in the same structure without that carrier. Not all of that study's levels are settled.", "At a charge of +1, it has 6 O at 2.09 Å, where In had 6 O at 2.17 Å. At a charge of −1, it has 6 O at 2.29 to 2.35 Å, where In had 6 O at 2.17 Å.", "At a charge of −1 the extra electrons spread widely from each of the search's usual starting structures that settled in PBEsol, whose conduction band lies too low. So four distorted starting structures were relaxed again at a k-point where that band lies 0.55 eV higher. The lowest structure that kept those electrons localised was relaxed in r²SCAN at the usual k-point, and kept them there too.", "No starting structure put a second electron into the first one's distortion, so a state with two may lie lower than any here, which would deepen its level or add one.", "A charge of 0 came out stable in r²SCAN, and here its energy is only an estimate, so the level that skips it may be false.", "The remaining notes are on the crystal's structure and ground state.", "Only estimates put some other structures of this formula higher, so one may still be lower. They rest partly on a stored DFT result in our DFT code's r²SCAN, and partly on structures that a learned potential relaxed, and DFT didn't."]}, "run_times": {"this_property": ["Our DFT code, r²SCAN DFPT permittivity and Born charges with their ground state (20 atoms, 36 k-points, further k-points of its own for the field's response): 65 s on 4 vCPUs (Intel Xeon).", "Our DFT code, RPA@r²SCAN dielectric matrix at one q-point with its ground state (20 atoms, 2 k-points, 1,174 empty bands, 150 eV screening cutoff): 25 s on 16 vCPUs (AMD EPYC).", "Our DFT code, DD-RSH-CAM single point (20 atoms, 24 k-points): 38 s on 16 vCPUs (AMD EPYC).", "Our DFT code, DD-RSH-CAM's screened stand-in single point with band energies (20 atoms, 24 k-points, bands at 2 k-points): 77 s on 16 vCPUs (AMD EPYC).", "Our DFT code, r²SCAN single point (20 atoms, 36 k-points): 11 s on 4 vCPUs (Intel Xeon 6975P-C).", "Our DFT code, HSE06 single point with band energies (20 atoms, 24 k-points, bands at 2 k-points): 52 s on 16 vCPUs (AMD EPYC).", "Our DFT code, r²SCAN single point with band energies (20 atoms, 64 k-points, bands at 4 k-points): 9 s on 4 vCPUs (AMD EPYC 9R45).", "Our DFT code, r²SCAN DFPT Γ-point phonons, permittivity and Born charges with their ground state (20 atoms, 36 k-points, further k-points of its own for the field's response): 1.9 min on 4 vCPUs (AMD EPYC 9R45).", "pydefect, finite-size charge corrections, 14 runs: 2 to 3 s each on 4 vCPUs (AMD EPYC), summing to 32 s.", "Its runs, timed or not, include those on the perfect crystal, and the semilocal search for the defect's structures."]}}